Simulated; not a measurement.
{"formula": "Ba2GaSi3", "space_group": "Fmmm", "property": "optical response and colour of a metal", "method": {"name": "r²SCAN", "program": "dft", "known_error": "In our tests on 21 metals, its reflectance near 633 nm missed the measured one by 4 percentage points in the median, but by 19 to 28 in copper, TiN and AuAl₂, and in an earlier test by 38 in VN."}, "notes": ["The spectrum is that of independent particles, without local fields or spin–orbit coupling. The free electrons' damping isn't calculated, but taken as 0.1 eV. The transitions between bands are smeared by 0.1 eV, and their lifetimes, which would smooth peaks and dips, are left out.", "A reflectance is a flat surface's at normal incidence, and the colour is that of its mirror reflection in daylight. They and ε are means over polarisations. The film is free-standing and has that mean ε, and the sunlight is AM1.5G. The sphere is far smaller than the wavelength, and a value for a range is a mean over photon energy. The dip is the lowest clear local minimum from 390 to 750 nm, and its place is only rough.", "The lowest plasmon is taken as the first energy at which ε₁ rises through zero with an ε₂ under 2, or under 5 if that zero is sharp. The strongest peak of energy loss can lie far higher. Over 8 eV ε₁ often grazes zero, so the plasmon can be many eV wide, and another zero could have counted. Its energy hasn't been tested against measurement."], "structure": {"cell": {"a": 8.322, "b": 10.302, "c": 14.416}, "sites": [["Ba", "8f", 0.25, 0.25, 0.25], ["Ba", "8h", 0, 0.247, 0], ["Ga", "8i", 0, 0, 0.3335], ["Si", "8i", 0, 0, 0.1647], ["Si", "16n", 0.247, 0, 0.0823]], "relaxed_in": "r²SCAN", "starting_structure": "a calculated one from the Alexandria database"}, "values": {"unscreened_plasma_energy_of_free_electrons_eV": 3.67, "least_unscreened_plasma_energy_over_polarisations_eV": 2.19, "polarisation_of_plasmon_and_onset": "along a", "lowest_plasmon_eV": 11.7, "interband_onset_eV": null, "reflectance_percent": {"450 nm": 38, "550 nm": 29, "633 nm": 28, "650 nm": 27}, "permittivity_at_633_nm": {"ε1": 4.0, "ε2": 5.8}, "dip_in_reflectance": {"wavelength_nm": 660, "reflectance_percent": 27}, "interband_ε2": {"0.5 eV": 25, "0.75 eV": 25, "1 eV": 29, "1.25 eV": 15, "1.5 eV": 7.9, "2 eV": 6.0, "3 eV": 11, "5 eV": 8.7}, "colour_CIELAB": {"L*": 61, "a*": 1, "b*": -10, "C*": 10}, "sunlight_absorbed_by_an_opaque_piece_percent": 52, "daylight_through_a_10_nm_film_percent": 49, "width_of_hyperbolic_range_eV": 0.0, "absorption_of_a_small_sphere_in_water_um2_per_um3": {"400 to 700 nm": 15, "700 to 1350 nm": 13}, "mean_interband_ε2_from_800_to_2500_nm": 20}, "ground_state": {"method": "r²SCAN", "program": "dft", "energy_above_hull_meV_per_atom": 20, "magnetic_order": "none"}, "notes_on_the_results": {"notes": ["The free electrons' plasma energy is 3.67 eV (4.2 along a, 2.2 along b and 4.2 along c). The plasmon is given for light polarised along a, where the crystal conducts best. That polarisation's ε₁ first rises through zero at 1.74 eV, but with an ε₂ of 5.1 that is too damped to count as a plasmon. The lowest zero that is sharp, or has little loss, is the plasmon at 11.70 eV.", "Up to 8 eV, the mean ε₂ of the transitions between bands has a local peak of 14 at 3.6 eV. For light polarised along a, the ε₂ of the transitions between bands is already over 1 at 0.3 eV, the lowest energy that is looked at, so no onset is given. A clear window, in which it stays under 1 just above the plasmon, is looked for only where the plasmon lies under 5 eV.", "At 633 nm, depending on the polarisation, it reflects 29% along a, 25% along b and 29% along c, a contrast of 4 points.", "Between 0.5 and 5 eV, a small sphere of it in water absorbs with its most prominent peak at 1.67 eV, where its cross-section for each volume is 29 μm² per μm³ and ε is −1.9 + 5.7i for the polarisation that absorbs most. By 5 eV that cross-section has risen further, to 62. The sphere's plasmon needs ε₁ near −3.5 and a small ε₂.", "From 3.58 eV to 5.33 eV, ε₁ is negative for one polarisation and positive for another, and that is the widest of several such stretches. But to count as hyperbolic it has to be larger in size than ε₂ in both, and no such range is 0.05 eV wide. Within that stretch it comes nearest at 4.68 eV, where ε is −5.7 + 8.2i along a, 7.5 + 9.7i along b and −5.9 + 7.9i along c."]}, "run_times": {"this_property": ["r²SCAN single point with independent-particle optics (12 atoms, 189 k-points, 155 bands, k·p interpolation between the k-points): 2.5 min on 4 vCPUs (AMD EPYC)."]}}